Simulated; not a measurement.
{"formula": "SrPd6Si6", "space_group": "Ibam", "property": "relaxed structure and formation energy", "method": {"name": "r²SCAN", "program": "dft", "known_error": "On alloys and other crystals with few anions or none in our tests, it missed measured formation enthalpies by 0.05 eV per atom and volumes by 1.5% on average. Its competing phases and elements may have used any of our builds. Put on one zero, their energies agreed within 0.13 meV per atom in nine of ten, but about one magnetic run in fifty ended in another state."}, "notes": ["A learned potential took the relaxation's first steps, and DFT finished it. No distortion of lower symmetry was looked for, except any that an order of spins or orbitals brings, so the crystal may be unstable against one.", "The hull is built from a list of measured and predicted phases of these elements, in the same method. Most of those were relaxed by a learned potential and then loosely by DFT, which in a few left the potential's cell as it was.", "In our tests the cohesive energies of 22 transition metals missed by 0.4 eV per atom on average, and a compound carries its elements' errors in proportion.", "The states at the Fermi level are averaged over about 0.1 eV.", "A label such as Pd1 counts that element's sites, in the structure's order.", "The formation energy is relative to fcc Sr (ferromagnetic in r²SCAN, unlike the real metal; the moments lower that metal by about 8 meV per Sr atom), fcc Pd (ferromagnetic in r²SCAN, unlike the real metal; the moments lower that metal by about 10 meV per Pd atom) and diamond Si.", "Our list of phases has no other structure of this formula, so none was compared.", "The relaxed crystal is itself among the listed phases, one from the Materials Project."], "structure": {"cell": {"a": 8.042, "b": 8.309, "c": 12.19}, "sites": [["Sr", "4a", 0, 0, 0.25], ["Pd", "8j", 0.1819, 0.0332, 0], ["Pd", "16k", 0.1382, 0.3584, 0.3193], ["Si", "8j", 0.0653, 0.7648, 0], ["Si", "16k", 0.1634, 0.3427, 0.117]], "relaxed_in": "r²SCAN", "before_relaxation": {"source": "a calculated one from the Materials Project", "space_group": "Ibam", "cell": {"a": 8.044, "b": 8.317, "c": 12.19}, "sites": [["Sr", "4a", 0, 0, 0.25], ["Pd", "8j", 0.1817, 0.0326, 0], ["Pd", "16k", 0.1377, 0.3583, 0.3195], ["Si", "8j", 0.0647, 0.7647, 0], ["Si", "16k", 0.1637, 0.3426, 0.117]]}}, "values": {"formation_energy_eV_per_atom": -0.627, "energy_above_hull_meV_per_atom": 0, "cohesive_energy_eV_per_atom": 4.81, "band_gap_eV": 0.0, "states_at_fermi_level_per_eV_per_atom": 0.27, "unenhanced_sommerfeld_coefficient_mJ_per_K2_per_mol_of_atoms": 0.64, "density_g_per_cm3": 7.3, "volume_Å3_per_atom": 15.66, "magnetic_order": "none", "dimensions_of_bonding": 3, "is_polar": false, "nearest_neighbours_Å": {"Pd–Si": 2.42, "Sr–Pd": 3.25}, "neighbours": {"Sr": "12 Pd (4 at 3.25, 4 at 3.29 and 4 at 3.39 Å) and 12 Si (4 at 3.41, 4 at 3.53 and 4 at 3.66 Å)", "Pd1": "7 Si at 2.42 to 2.94 Å, 3 Pd (2 at 2.78 and 1 at 2.98 Å) and 2 Sr at 3.39 Å", "Pd2": "5 Si at 2.44 to 2.61 Å, 5 Pd at 2.78 to 3.24 Å and 2 Sr at 3.25 and 3.29 Å", "Si1": "5 Pd at 2.42 to 2.80 Å, 4 Si (2 at 2.49 and 2 at 2.69 Å) and 2 Sr at 3.66 Å", "Si2": "6 Pd (5 at 2.44 to 2.61 and 1 at 2.94 Å), 3 Si (1 at 2.49, 1 at 2.69 and 1 at 2.85 Å) and 2 Sr at 3.41 and 3.53 Å"}, "lowest_mixture_of_other_formulas": [{"formula": "Pd2Si", "space_group": "P-62m", "share_of_atoms": 0.462, "formation_energy_eV_per_atom": -0.683, "structure_is_from": "the Materials Project"}, {"formula": "SrPd2Si2", "space_group": "I4/mmm", "share_of_atoms": 0.385, "formation_energy_eV_per_atom": -0.763, "structure_is_from": "the Materials Project"}, {"formula": "Si", "share_of_atoms": 0.154}], "energy_above_that_mixture_meV_per_atom": -18}, "notes_on_the_results": {"notes": ["No lower state came from starting with parallel spins."]}, "run_times": {"relaxation_and_ground_state": ["The learned potential PET-MAD, first guess at the structure, which DFT may not use (26 atoms): 13 s on 4 vCPUs (AMD EPYC).", "r²SCAN single point, 2 runs (26 atoms): 31 s (72 k-points, light settings) and 32 s (3×3×3 k-mesh, spin-polarised) on 4 vCPUs (Intel Xeon).", "r²SCAN single point, 3 runs (26 atoms): from 7 s to 13 s (both of those: 72 k-points, spin-polarised, light settings) on 16 vCPUs (AMD EPYC), summing to 32 s.", "r²SCAN relaxation (26 atoms, 5×5×5 k-mesh, 7 steps): 20 s on 16 vCPUs (AMD EPYC).", "r²SCAN single point with band energies (26 atoms, 5×5×5 k-mesh, bands at 95 k-points): 16 s on 16 vCPUs (AMD EPYC).", "Together these used 23 vCPU-minutes."]}}